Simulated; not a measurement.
{"formula": "ZrSnSe4", "space_group": "Pmn2_1", "property": "Mössbauer parameters", "of": {"nucleus": "119Sn"}, "method": {"name": "r²SCAN+rVV10", "program": "dft", "known_error": "In our tests its isomer shifts missed 27 measured ones by 0.12 mm/s on average, and its splittings were typically a quarter off, and too large for tin(II)."}, "notes": ["The parameters are for atoms at rest. Velocities are for the γ ray of 23.87 keV. The splitting has the sign of eQVzz, for the excited level's tabulated quadrupole moment Q of −132 mb (Stone, IAEA, INDC(NDS)-0833, 2021).", "The isomer shift is against CaSnO₃ or SnO₂, from the density at the nucleus by a straight line that is fitted to the measured shifts of 27 sites. How well it ranks similar crystals hasn't been tested.", "Spin–orbit coupling is left out, which can move the gradients at and beside Sn. In our tests it moved some heavy elements' by next to nothing, and Bi's in Bi₂Se₃ by over half."], "caution": "The crystal's structure or ground state is in some doubt; see the notes after the results.", "structure": {"cell": {"a": 3.797, "b": 6.685, "c": 12.459}, "sites": [["Zr", "2a", 0, 0.081, 0], ["Sn", "2a", 0, 0.4225, 0.5038], ["Se", "2a", 0, 0.0819, 0.3758], ["Se", "2a", 0, 0.4177, 0.8761], ["Se", "2a", 0, 0.7443, 0.1283], ["Se", "2a", 0, 0.7622, 0.6282]], "relaxed_in": "r²SCAN+rVV10", "starting_structure": "a calculated one from the Open Quantum Materials Database"}, "values": {"sites": {"Sn": {"isomer_shift_mm_per_s": 1.45, "quadrupole_splitting_mm_per_s": -0.5, "Vzz_1e21_V_per_m2": 6.06, "asymmetry": 0.14, "Vzz_axis": "at 77° to its shortest bond (to Se)"}}}, "ground_state": {"method": "r²SCAN+rVV10", "program": "dft", "energy_above_hull_meV_per_atom": 65, "magnetic_order": "none"}, "notes_on_the_results": {"notes": ["By Löwdin's projections, Sn's valence shell holds 1.27 s and 2.06 p electrons, of which the p orbital along the axis of Vzz holds 0.67 electrons, and the two across it 0.69 each on average. These counts move charge from anions to cations, so they compare only between sites with like neighbours, and to about 0.03 electron. In our tests an imbalance of under 0.2 electron followed the gradient poorly. In a few test crystals an s electron was worth about +3.6 mm/s of shift, and a p electron −0.4.", "The remaining notes are on the crystal's structure and ground state.", "The crystal's relaxation moved far from the starting structure.", "The ground state's bands, in r²SCAN+rVV10, touch or overlap only slightly, and that functional can close a real gap."]}, "run_times": {"this_property": ["r²SCAN+rVV10 single point with electric field gradients, 2 runs (12 atoms): 41 s (616 k-points) and 41 s (288 k-points) on 16 vCPUs (Intel Xeon).", "r²SCAN+rVV10 single point (12 atoms, 288 k-points): 49 s on 16 vCPUs (Intel Xeon).", "Together these used 35 vCPU-minutes."]}}